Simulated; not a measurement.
{"formula": "Y2Br2Cl", "space_group": "C2/m", "property": "effective masses", "method": {"name": "r²SCAN+rVV10 without spin–orbit coupling or phonons, as the bare bands' conductivity masses, averaged over each edge's carriers at 300 K", "program": "The DFT code and BoltzTraP2 26.3.1", "known_error": "We have no test on bands as narrow as its holes', whose masses depend strongly on the functional, and whose real carriers often hop as small polarons, while in our tests the electrons' masses of 12 semiconductors were 8% off HSE06's."}, "notes": ["A carrier's mass is the harmonic mean over directions.", "The distance to the next band is the least at one k-point, among the states within 0.1 eV of the edge.", "Coordinates of k are in the reciprocal axes of the conventional cell."], "caution": "Some of these results are doubtful; see the notes after them.", "structure": {"cell": {"a": 15.472, "b": 3.896, "c": 10.313, "beta": 117.35}, "sites": [["Y", "4i", 0.0887, 0, 0.4524], ["Y", "4i", 0.3655, 0, 0.2137], ["Br", "4i", 0.1557, 0, 0.0154], ["Br", "4i", 0.4461, 0, 0.772], ["Cl", "4i", 0.2767, 0, 0.3889]], "relaxed_in": "r²SCAN+rVV10", "starting_structure": "a calculated one from the Open Quantum Materials Database"}, "values": {"electron_mass_mₑ": 1.8, "electron_masses_by_direction_mₑ": {"along b": 0.94, "along c": 1.8, "normal to the bc plane": 10}, "electron_density_of_states_mass_mₑ": 3.4, "effective_density_of_conduction_states_at_300_K_per_cm3": 1.5e+20, "conduction_bottom_at": "near k = (1, 0.41, 0)", "distance_to_the_next_conduction_band_eV": 0.04, "hole_mass_mₑ": 6.2, "hole_masses_by_direction_mₑ": {"along b": 4.3, "at 2° from a": 4.5, "at 2° from the normal to the ab plane": 39}, "hole_density_of_states_mass_mₑ": 9.4, "effective_density_of_valence_states_at_300_K_per_cm3": 7.2e+20, "valence_top_at": "near k = (0, 0.3, 0)", "distance_to_the_next_valence_band_eV": 0.18}, "ground_state": {"method": "r²SCAN+rVV10", "program": "dft", "energy_above_hull_meV_per_atom": 0, "magnetic_order": "none"}, "notes_on_the_results": {"notes": ["HSE06 puts the valence top at zone-boundary point k = (1, 0, −0.5), so the holes' masses may differ from these.", "The remaining notes are on the crystal's structure and ground state.", "The crystal's strongest bonds, judged by their lengths, formed layers before its relaxation, and now form a three-dimensional network.", "At its size, the gap in r²SCAN+rVV10 is typically 20 to 40% too narrow, by our tests, and can be under half the real one."]}, "run_times": {"this_property": ["r²SCAN+rVV10 single point with band energies, 5 runs (10 atoms, 96 k-points): from 6 s (bands at 64 k-points) to 16 s (bands at 320 k-points) on 16 vCPUs, summing to 53 s.", "r²SCAN+rVV10 single point with band energies, 2 runs (10 atoms, 96 k-points): 12 s (bands at 14 k-points) and 15 s (bands at 2 k-points) on 4 vCPUs.", "BoltzTraP2, band interpolation and Boltzmann transport (10 atoms, 4 bands, 591 irreducible k-points): 29 s on 4 vCPUs (Intel Xeon).", "Together these used 18 vCPU-minutes."]}}